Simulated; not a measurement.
{"material": "amorphous Si₃₀Te₇₀", "family": "selector and phase-change alloys", "design": {"base": "Te", "second": "Si", "second_percent": 30, "third": null, "third_percent": 0, "fourth": null, "fourth_percent": 0}, "nominal_atomic_percent": {"Si": 30.0, "Te": 70.0}, "method": "One cell of this glass, which learned potentials quenched from the melt and DFT then relaxed. One cell's values scatter about the glass's. The melts were cooled under a load, which was chosen to bring six trial glasses near their measured densities. So fast a quench leaves more disorder than a real glass has, and the composition may really crystallise or unmix. VASP then calculated the cells in r²SCAN+rVV10 at one k-point, without spin. A cell counts as relaxed if no force is over 0.15 eV/Å. A learned potential proposes how the ions follow a strain or a field, and directions in which it slides are pinned. That can leave one cell's modulus a fifth too high. The moduli are Voigt's averages, an upper bound. Neighbours are counted within 0.4 Å of the sum of their covalent radii but not across four-membered rings, and their means are over the atoms. The mean bond length averages each kind of bond's median. The formation energy is from the elements' crystals and molecules, whose runs had their own cutoff and k-meshes, with no correction. The electrons' responses are plain r²SCAN's. The spectrum is of independent electrons on a finer mesh, with the empty bands raised by HSE06's shift. Tauc's line is fitted where α is 100,000 to 400,000 per cm. The index is at 1550 nm, from that spectrum alone. The index leaves out the defects' absorption, below the Tauc gap or under 0.25 eV in r²SCAN. A nearly gapless cell's index can be a fifth from the others'.", "check_against_measurements": {"summary": "Against measurements on chalcogenide films and glasses, this method's mean error, and its root-mean-square error in a change, were: density 3% low and 4% (32 cases, and 1 with no value); Young's modulus 14% low and 20% (32 cases); index 7% high and 11% (18 cases); dielectric constant κ 4% high and 24% (8 cases, and 2 with no value); Tauc gap 22% low and 29% (27 cases). Over amorphous materials of all sorts, they were 1% high and 2% for 50 bond lengths, and 1% high and 13% for 53 coordination numbers. Between like materials the Tauc gap did no better than predicting no change. There were too few cases to judge dielectric constant κ. No formation energy or thermal conductivity was compared.", "properties": {"density": {"bar": "met", "least_change_taken_as_resolved": "10%"}, "Young's modulus": {"bar": "missed, with an error in a change of 20%, against a bar of 13% and 44% for predicting no change", "least_change_taken_as_resolved": "22%"}, "refractive index": {"bar": "missed, with an error in a change of 11%, against a bar of 3.5% and 22% for predicting no change", "least_change_taken_as_resolved": "13%"}, "mean bond length": {"bar": "missed, with an error in a change of 2.7% among films, against a bar of 2% and 22% for predicting no change", "least_change_taken_as_resolved": "4%"}, "mean coordination number": {"bar": "missed, with an error in a change of 13% (15% among films), against a bar of 10% and 69% for predicting no change", "least_change_taken_as_resolved": "17%"}}, "failed": {"Tauc gap, between like materials": "an error in a change of 29%, against a bar of 9% and 24% for predicting no change"}}, "atoms_in_the_cell": {"Si": 30, "Te": 70}, "density_g_per_cm3": 4.427, "youngs_modulus_gpa": 13.921, "mean_coordination": 2.62, "mean_bond_length_angstrom": 2.559, "formation_energy_ev_per_atom": 0.016, "static_dielectric_constant": 9.747, "refractive_index": 2.864, "tauc_gap_ev": 1.345, "bulk_modulus_gpa": 10.64, "shear_modulus_gpa": 5.43, "electronic_dielectric_constant": 7.774, "hse06_gap_between_levels_at_gamma_ev": 1.462, "failures": [], "structure_from_the_learned_potential": {"cubic_cell_side_angstrom": 15.325, "positions_angstrom": {"Si": [[10.239, 2.937, 2.229], [7.204, 0.664, 10.648], [8.825, 11.599, 15.027], [9.444, 10.13, 11.689], [8.524, 4.838, 5.01], [1.777, 11.544, 5.06], [11.72, 6.847, 5.996], [13.389, 11.778, 4.309], [1.84, 8.828, 14.651], [3.807, 9.6, 0.32], [10.762, 12.494, 2.569], [4.96, 12.532, 6.71], [7.265, 8.256, 13.928], [1.705, 0.749, 0.366], [2.168, 12.563, 14.194], [14.323, 0.139, 8.445], [0.478, 12.383, 6.82], [2.78, 6.35, 1.308], [13.4, 4.312, 3.398], [11.531, 3.368, 0.337], [1.82, 2.913, 3.685], [13.288, 7.193, 9.677], [7.289, 14.175, 9.028], [3.766, 11.269, 8.25], [12.211, 4.936, 12.521], [14.928, 5.85, 10.691], [4.484, 0.325, 13.446], [7.321, 11.775, 9.025], [3.037, 9.157, 7.642], [10.605, 0.342, 9.254]], "Te": [[1.216, 10.564, 12.921], [3.291, 2.378, 12.51], [1.613, 12.345, 9.123], [11.901, 2.408, 4.022], [6.882, 12.262, 1.147], [12.085, 13.947, 4.123], [1.252, 2.829, 14.408], [6.617, 1.697, 3.419], [14.372, 6.128, 13.115], [0.628, 1.685, 9.686], [4.112, 5.858, 6.063], [13.903, 6.988, 7.239], [12.439, 6.659, 3.577], [8.407, 12.623, 3.438], [9.301, 9.101, 15.315], [14.005, 3.729, 9.613], [4.676, 7.948, 1.998], [0.08, 4.234, 4.972], [0.053, 14.792, 6.241], [2.206, 9.049, 5.282], [3.25, 11.93, 1.078], [5.322, 10.656, 10.148], [1.368, 8.909, 9.522], [10.542, 5.324, 14.362], [7.991, 8.085, 11.537], [11.975, 10.282, 2.821], [3.793, 12.997, 4.55], [5.179, 2.007, 9.88], [9.186, 2.168, 10.255], [11.233, 5.833, 10.318], [11.615, 14.401, 11.184], [9.291, 14.45, 7.517], [9.005, 8.553, 4.068], [10.36, 4.871, 6.758], [8.35, 12.191, 12.632], [0.731, 0.868, 2.676], [8.844, 0.833, 1.989], [7.59, 2.613, 5.798], [15.089, 8.833, 0.692], [5.241, 14.831, 7.679], [1.998, 6.216, 10.053], [7.014, 0.392, 13.173], [11.416, 1.268, 14.378], [7.669, 4.521, 12.624], [4.187, 0.305, 0.616], [13.129, 9.634, 10.37], [8.85, 4.98, 2.535], [6.037, 4.619, 10.389], [13.629, 13.353, 9.673], [2.733, 3.828, 7.445], [12.263, 1.36, 7.673], [3.613, 4.205, 2.36], [13.734, 10.926, 6.652], [6.474, 5.974, 14.666], [0.637, 6.924, 2.504], [5.466, 10.039, 13.811], [10.833, 13.036, 0.118], [7.104, 11.245, 6.558], [12.742, 2.473, 12.164], [13.866, 4.206, 0.927], [3.335, 1.957, 5.491], [2.55, 6.472, 14.087], [3.737, 13.448, 12.422], [9.715, 10.953, 9.34], [11.654, 9.454, 12.727], [0.281, 12.032, 3.108], [7.074, 6.909, 5.185], [0.309, 14.181, 14.696], [10.444, 8.99, 6.351], [4.904, 7.559, 8.104]]}}, "structure_relaxed_by_dft": {"cubic_cell_side_angstrom": 15.42, "positions_angstrom": {"Si": [[10.086, 3.07, 2.11], [7.27, 0.77, 10.614], [8.912, 11.662, 15.22], [9.475, 10.202, 11.83], [8.566, 4.879, 5.074], [1.901, 11.534, 5.13], [11.888, 6.776, 6.052], [13.604, 11.726, 4.394], [1.894, 8.945, 14.773], [3.865, 9.7, 0.349], [10.941, 12.54, 2.66], [4.965, 12.606, 6.812], [7.301, 8.286, 14.046], [1.789, 0.809, 0.308], [2.305, 12.692, 14.281], [14.289, 15.409, 8.337], [0.59, 12.404, 6.859], [2.754, 6.463, 1.312], [13.318, 4.216, 3.377], [11.491, 3.414, 0.277], [1.741, 2.964, 3.698], [13.382, 7.106, 9.713], [7.326, 14.329, 9.052], [3.757, 11.364, 8.363], [12.29, 4.954, 12.558], [15.041, 5.809, 10.775], [4.559, 0.426, 13.44], [7.335, 11.935, 9.157], [3.06, 9.24, 7.759], [10.669, 0.45, 9.195]], "Te": [[1.372, 10.689, 13.002], [3.265, 2.413, 12.473], [1.599, 12.445, 9.204], [11.688, 2.373, 3.907], [7.01, 12.397, 1.278], [12.324, 13.913, 4.262], [1.355, 2.923, 14.518], [6.512, 1.877, 3.384], [14.441, 6.147, 13.18], [0.472, 1.319, 9.832], [4.14, 5.865, 6.322], [14.079, 6.831, 7.294], [12.483, 6.609, 3.607], [8.614, 12.773, 3.529], [9.327, 9.147, 0.007], [14.182, 3.598, 9.716], [4.667, 8.037, 2.048], [15.281, 4.066, 4.991], [0.042, 14.772, 6.173], [2.315, 9.038, 5.371], [3.373, 12.071, 1.083], [5.339, 10.79, 10.272], [1.337, 8.966, 9.605], [10.643, 5.437, 14.4], [7.985, 8.181, 11.625], [12.105, 10.297, 2.936], [3.882, 13.008, 4.591], [5.22, 2.115, 9.882], [9.238, 2.305, 10.126], [11.306, 5.805, 10.341], [11.728, 14.611, 11.095], [9.335, 14.551, 7.532], [9.081, 8.637, 4.379], [10.486, 4.812, 6.76], [8.507, 12.302, 12.817], [0.808, 0.865, 2.615], [8.605, 1.055, 1.732], [7.678, 2.594, 5.748], [15.179, 8.935, 0.639], [5.255, 14.939, 7.715], [2.017, 6.287, 10.173], [7.086, 0.525, 13.136], [11.297, 1.308, 14.418], [7.819, 4.611, 12.661], [4.284, 0.405, 0.522], [13.183, 9.553, 10.42], [8.776, 5.148, 2.589], [6.185, 4.685, 10.428], [13.221, 13.273, 9.231], [2.511, 3.928, 7.566], [12.368, 1.45, 7.589], [3.549, 4.373, 2.517], [14.017, 10.827, 6.732], [6.574, 5.959, 14.745], [0.584, 7.002, 2.467], [5.51, 10.065, 13.907], [10.979, 13.027, 0.191], [7.138, 11.366, 6.692], [12.808, 2.485, 12.259], [13.851, 4.146, 0.923], [3.24, 2.107, 5.575], [2.609, 6.598, 14.17], [3.898, 13.572, 12.518], [9.713, 11.057, 9.481], [11.703, 9.39, 12.761], [0.394, 11.974, 3.165], [7.203, 6.974, 5.533], [0.43, 14.317, 14.736], [10.74, 8.95, 6.546], [4.913, 7.636, 8.306]]}}, "run_times": ["melt and quench on a learned NEP in LAMMPS, and an anneal on PET-MAD-S 1.6, 6 runs (100 atoms): 1,054 to 1,336 s each on 4 vCPUs (AMD EPYC).", "r²SCAN+rVV10 relaxation in VASP, 6 runs (100 atoms): 556 to 2,128 s each on 16 vCPUs (AMD EPYC, Intel Xeon).", "r²SCAN response to a field in VASP, 4 runs (100 atoms): 1,238 to 4,270 s each on 16 vCPUs (AMD EPYC, Intel Xeon).", "r²SCAN+rVV10 force constants in VASP, 4 runs (100 atoms): 522 to 951 s each on 16 vCPUs (AMD EPYC, Intel Xeon).", "r²SCAN+rVV10 elastic constants in VASP, 6 runs (100 atoms): 872 to 2,469 s each on 16 vCPUs (AMD EPYC, Intel Xeon).", "HSE06 levels in VASP, 4 runs (100 atoms): 146 to 329 s each on 16 vCPUs (AMD EPYC, Intel Xeon).", "r²SCAN optical spectrum in VASP, 4 runs (100 atoms): 663 to 1,076 s each on 16 vCPUs (AMD EPYC, Intel Xeon)."]}